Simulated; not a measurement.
{"formula": "MnIn2SnCl6", "space_group": "R-3", "property": "electric field gradients and quadrupole couplings", "method": {"name": "r²SCAN+U+rVV10 (U = 1.7 eV on Mn)", "program": "dft", "known_error": "In our tests on 74 crystals, none a known magnet or with a U, 83 quadrupole couplings lay typically 10% from the measured ones, but small ones can be far off, and in four salts with nearly degenerate d orbitals Fe's Mössbauer splittings were mostly 1.6 to 3 times too large."}, "notes": ["The gradients are for atoms at rest. Vzz is the tensor's principal value of largest size. A coupling is the size of eQVzz/h, for the isotope's tabulated quadrupole moment Q (Stone, IAEA, INDC(NDS)-0833, 2021).", "Spin–orbit coupling is left out, which can move the gradients at and beside In and Sn. In our tests it moved some heavy elements' by next to nothing, and Bi's in Bi₂Se₃ by over half.", "The gradients are those of the magnetic state, whose order, uneven filling of the orbitals or slight distortion can give a site a gradient or an asymmetry that the structure's symmetry forbids. Where it makes a site's atoms differ, the largest is given. An NQR line leaves out the hyperfine field of that order, which would split it.", "The remaining notes are on the crystal's structure and ground state.", "In our tests on five chlorides and bromides, the gap in r²SCAN with a U was up to 1.5 eV too narrow.", "r²SCAN+U+rVV10 can choose the wrong magnetic order, or give one to a crystal that really has none."], "values": {"sites": {"Mn": {"Vzz_1e21_V_per_m2": 0.049, "asymmetry": 0.06, "isotope": "55Mn", "quadrupole_coupling_size_MHz": 0.395, "highest_NQR_line_MHz": 0.118}, "In": {"Vzz_1e21_V_per_m2": 0.64, "asymmetry": 0.0, "isotope": "115In", "quadrupole_coupling_size_MHz": 11.9, "highest_NQR_line_MHz": 1.98}, "Sn": {"Vzz_1e21_V_per_m2": 3.61, "asymmetry": 0.04}, "Cl": {"Vzz_1e21_V_per_m2": 7.65, "asymmetry": 0.06, "Vzz_axis": "at 14° to its shortest bond (to Mn)", "isotope": "35Cl", "quadrupole_coupling_size_MHz": 15.1, "highest_NQR_line_MHz": 7.56}}}, "structure": {"cell": {"a": 7.529, "c": 17.043}, "sites": [["Mn", "3a", 0, 0, 0], ["In", "6c", 0, 0, 0.2334], ["Sn", "3b", 0, 0, 0.5], ["Cl", "18f", 0.0319, 0.4383, 0.7526]], "relaxed_in": "r²SCAN+U+rVV10 (U = 1.7 eV on Mn)", "starting_structure": "a calculated one from the Alexandria database"}, "ground_state": {"method": "r²SCAN+U+rVV10", "program": "dft", "energy_above_hull_meV_per_atom": 65, "magnetic_order": "antiferromagnetic"}, "notes_on_the_results": {"notes": ["Among the atoms of Cl, Vzz lies along 3 different directions.", "By Löwdin's projections, Cl's p orbital along the axis of Vzz holds 1.76 electrons, and the two across it 1.88 each on average. These counts move charge from anions to cations, so they compare only between sites with like neighbours, and to about 0.03 electron. In our tests an imbalance of under 0.2 electron followed the gradient poorly."]}, "run_times": {"this_property": ["r²SCAN+U+rVV10 single point with electric field gradients (20 atoms, 108 k-points, spin-polarised): 87 s on 16 vCPUs (Intel Xeon).", "r²SCAN+U+rVV10 single point (20 atoms, 108 k-points, spin-polarised): 2.3 min on 16 vCPUs (Intel Xeon).", "Together these used 60 vCPU-minutes."]}}